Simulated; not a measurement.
{"formula": "Li4TlBr5", "space_group": "P3m1", "property": "effective masses", "method": {"name": "r²SCAN+rVV10 without spin–orbit coupling or phonons, as the bare bands' conductivity masses, averaged over each edge's carriers at 300 K", "program": "The DFT code and BoltzTraP2 26.3.1"}, "notes": ["A carrier's mass is the harmonic mean over directions.", "The distance to the next band is the least at one k-point, among the states within 0.1 eV of the edge.", "A density-of-states mass gives the effective density of states at 300 K, and can lie under the conductivity mass where a band isn't parabolic.", "Spin–orbit coupling on its heavy atoms can change the masses markedly.", "Values are capped at 50 mₑ. A heavier mass is only rough, and the interpolation's noise can make it far too light.", "The remaining notes are on the crystal's structure and ground state.", "Without spin–orbit coupling, the gap in r²SCAN+rVV10 of a halide of Tl or Pb is typically about 10% too narrow.", "With spin–orbit coupling a gap in r²SCAN+rVV10 is usually too narrow, so it needn't be nearer the real one than the gap without."], "caution": "Some of these results are doubtful; see the notes after them.", "structure": {"cell": {"a": 4.16, "c": 36.925}, "sites": [["Li", "1a", 0, 0, 0], ["Li", "1a", 0, 0, 0.1773], ["Li", "1a", 0, 0, 0.3551], ["Li", "1a", 0, 0, 0.5326], ["Li", "1a", 0, 0, 0.7664], ["Li", "1b", "1/3", "2/3", 0.0884], ["Li", "1b", "1/3", "2/3", 0.2662], ["Li", "1b", "1/3", "2/3", 0.444], ["Tl", "1b", "1/3", "2/3", 0.6458], ["Tl", "1b", "1/3", "2/3", 0.8792], ["Br", "1a", 0, 0, 0.1086], ["Br", "1a", 0, 0, 0.2864], ["Br", "1a", 0, 0, 0.4641], ["Br", "1a", 0, 0, 0.6973], ["Br", "1a", 0, 0, 0.9307], ["Br", "1b", "1/3", "2/3", 0.0197], ["Br", "1b", "1/3", "2/3", 0.1975], ["Br", "1b", "1/3", "2/3", 0.3753], ["Br", "1b", "1/3", "2/3", 0.5544], ["Br", "1b", "1/3", "2/3", 0.7878]], "relaxed_in": "r²SCAN+rVV10", "starting_structure": "a calculated one from the Alexandria database"}, "values": {"electron_mass_mₑ": 1.1, "electron_masses_by_direction_mₑ": {"in the ab plane": 0.74, "along c": "over 50"}, "electron_density_of_states_mass_mₑ": 1.9, "effective_density_of_conduction_states_at_300_K_per_cm3": 6.7e+19, "conduction_bottom_at": "M", "distance_to_the_next_conduction_band_eV": 0.28, "hole_mass_mₑ": 7.2, "hole_masses_by_direction_mₑ": {"in the ab plane": 4.8, "along c": "over 50"}, "hole_density_of_states_mass_mₑ": 5.1, "effective_density_of_valence_states_at_300_K_per_cm3": 2.9e+20, "valence_top_at": "H", "distance_to_the_next_valence_band_eV": 0.29}, "ground_state": {"method": "r²SCAN+rVV10", "program": "dft", "energy_above_hull_meV_per_atom": 60, "magnetic_order": "none"}, "notes_on_the_results": {"notes": ["Electrons, whose edge lies at M: 0.74 mₑ in the ab plane and over 100000 along c, with a harmonic mean of 1.11. Their density-of-states mass, with all bands and valleys, is 1.92 mₑ. At the edge's own wavevector, the next band lies 0.28 eV higher. Among the states within 0.1 eV of the edge, that vertical distance is no smaller.", "Holes, whose edge lies at H: 4.83 mₑ in the ab plane and over 23000 along c, with a harmonic mean of 7.24. Their density-of-states mass, with all bands and valleys, is 5.06 mₑ. At the edge's own wavevector, the next band lies 0.39 eV lower. Among the states within 0.1 eV of the edge, that vertical distance falls to about 0.29 eV.", "With spin–orbit coupling the valence top is at K, so the holes' masses may differ from these."], "on_the_method": {"known_error": "We have no test on bands as narrow as its holes', whose masses depend strongly on the functional, and whose real carriers often hop as small polarons."}}, "run_times": {"this_property": ["r²SCAN+rVV10 single point with band energies, 5 runs (20 atoms, 36 k-points): from 11 s (bands at 19 k-points) to 90 s (bands at 320 k-points) on 16 vCPUs (Intel Xeon), summing to 4.0 min.", "r²SCAN+rVV10 single point with band energies (20 atoms, 36 k-points, bands at 2 k-points): 17 s on 4 vCPUs (Intel Xeon).", "BoltzTraP2, band interpolation and Boltzmann transport (20 atoms, 6 bands, 206 irreducible k-points): 3 s on 4 vCPUs (AMD EPYC).", "Together these used 66 vCPU-minutes."]}}